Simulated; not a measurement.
{"formula": "RbUPuO6", "space_group": "C2/m", "property": "relaxed structure and formation energy", "method": {"name": "r²SCAN", "program": "dft", "known_error": "On compounds of Pa to Cm in our tests, with or without rVV10, it missed over 50 measured formation enthalpies by 0.07 to 0.08 eV per atom and 147 volumes by 2.2% on average."}, "notes": ["A learned potential took the relaxation's first steps, and DFT finished it. No distortion of lower symmetry was looked for, except any that an order of spins or orbitals brings, so the crystal may be unstable against one.", "The values with spin–orbit coupling rest on a further run, with no atom moved and the spins started along c. All the others leave it out. With Pa to Cm we haven't tested the coupling's effect on the formation energy against measurement, and it can differ much between functionals and between programs.", "The hull is built from a list of measured and predicted phases of these elements, in the same method. Most of those were relaxed by a learned potential and then loosely by DFT, which in a few left the potential's cell as it was.", "In our tests the cohesive energies of Th to Cm missed by up to 1 eV per atom.", "The density takes Pu's mass number as 244.", "A label such as U1 counts that element's sites, in the structure's order.", "The formation energy is relative to bcc Rb, α-U, distorted δ-Pu (not its usual form, antiferromagnetic in r²SCAN, unlike the real metal) and O₂ molecules.", "Our list of phases has no other structure of this formula, so none was compared.", "A partly filled 5f shell has several states in r²SCAN, and a calculation can end in one that is up to 0.1 eV per atom above the lowest, with another gap and another ranking of the magnetic orders. An order of the 5f electrons can distort a crystal far more here than it really does: in our tests it strained a cubic one by 3.5%.", "The moments on plutonium are the spins alone, without the orbital moment, which opposes the spin and is usually as large or larger. The real moments on plutonium, and their order, may be quite different, or they may vanish.", "Uranium and plutonium have no stable isotopes, so this crystal is radioactive.", "With spin–orbit coupling a gap in r²SCAN is usually too narrow, so it needn't be nearer the real one than the gap without.", "r²SCAN can choose the wrong magnetic order, or give one to a crystal that really has none."], "caution": "Some of these results are doubtful; see the notes after them.", "structure": {"cell": {"a": 13.687, "b": 7.767, "c": 7.972, "beta": 125.37}, "sites": [["Rb", "4i", 0.4, 0, 0.6707], ["U", "2a", 0, 0, 0], ["U", "2c", 0, 0, 0.5], ["Pu", "4e", 0.25, 0.25, 0], ["O", "4i", 0.063, 0, 0.2998], ["O", "4i", 0.3192, 0, 0.0676], ["O", "8j", 0.1204, 0.1851, 0.6743], ["O", "8j", 0.1233, 0.1946, 0.0612]], "relaxed_in": "r²SCAN", "before_relaxation": {"source": "a calculated one from the Alexandria database", "space_group": "Imma", "cell": {"a": 7.803, "b": 7.984, "c": 11.207}, "sites": [["Rb", "4e", 0, 0.25, 0.6102], ["U", "4a", 0, 0, 0], ["Pu", "4c", 0.25, 0.25, 0.25], ["O", "4e", 0, 0.25, 0.3175], ["O", "4e", 0, 0.25, 0.9361], ["O", "16j", 0.1899, 0.0578, 0.1223]]}}, "values": {"formation_energy_eV_per_atom": -2.987, "energy_above_hull_meV_per_atom": 80, "cohesive_energy_eV_per_atom": 5.93, "band_gap_eV": 1.17, "gap_is_direct": false, "least_direct_gap_eV": 1.19, "density_g_per_cm3": 6.38, "volume_Å3_per_atom": 19.2, "magnetic_order": "ferromagnetic", "kind_of_order_is_decided_in_this_method": false, "net_moment_μB_per_formula_unit": 3.0, "formation_energy_with_spin_orbit_eV_per_atom": -3.055, "band_gap_with_spin_orbit_eV": 1.02, "dimensions_of_bonding": 3, "is_polar": false, "nearest_neighbours_Å": {"U–O": 2.02, "Pu–O": 2.09, "Rb–O": 3.14}, "neighbours": {"Rb": "13 O at 3.14 to 3.91 Å [2 more O at 4.10 Å]", "U1 and U2": "6 O at 2.02 to 2.21 Å [UO₆ octahedron]", "Pu": "6 O (2 at 2.09, 2 at 2.10 and 2 at 2.19 Å) [PuO₆ octahedron, angles 86 to 94°]", "O1": "2 U at 2.02 and 2.21 Å (141° apart)", "O2": "2 Pu at 2.09 Å (137° apart) and 1 Rb at 3.14 Å", "O3": "1 U at 2.02 Å, 1 Pu at 2.19 Å and 1 Rb at 3.57 Å", "O4": "1 Pu at 2.10 Å, 1 U at 2.10 Å and 2 Rb at 3.33 and 3.69 Å"}, "shortest_distances_of_other_pairs_Å": {"Pu–Pu": 3.88, "U–Pu": 3.93, "U–U": 3.99}, "lowest_mixture_of_other_formulas": [{"formula": "Rb2U2O7", "space_group": "Imma", "share_of_atoms": 0.611, "formation_energy_eV_per_atom": -3.064, "structure_is_by_analogy": true}, {"formula": "PuO2", "space_group": "Fm-3m", "share_of_atoms": 0.333, "formation_energy_eV_per_atom": -3.581, "structure_is_from": "the Materials Project"}, {"formula": "O2", "space_group": "C2/m", "share_of_atoms": 0.056, "formation_energy_eV_per_atom": -0.028, "structure_is_from": "the Materials Project"}], "energy_above_that_mixture_meV_per_atom": 80}, "notes_on_the_results": {"notes": ["Opposed spins lay about as low or lower in the rougher runs, and that order may not have been relaxed in the structure by which parallel spins then gained, so the kind of order isn't decided.", "The crystal's relaxation began in space group Imma with 18 atoms in the primitive cell, and didn't keep that symmetry.", "Through its 6 O, each U shares corners with 2 U (U–O–U 141°) and 4 Pu. Through its 6 O, Pu shares corners with 4 U and 2 Pu (Pu–O–Pu 137°). That count leaves out Rb.", "The Rb₂U₂O₇ in the mixture lies 12 meV per atom below a measured form, which is in space group P2_1/c (COD 1529012).", "The band gap is indirect, from the zone-boundary point k = (0, 0, 0.5) to Γ. Both edges of the gap belong to the majority spin. The least direct gap within one spin lies at the zone-boundary point k = (0, 0, 0.5). r²SCAN puts the filled 5f levels of plutonium too high and the empty ones too low, so the real gap may be much wider than r²SCAN's, as it was by 1.5 to 2 eV in our tests of three dioxides. Here k is in the reciprocal axes of the conventional cell."]}, "run_times": {"relaxation_and_ground_state": ["The learned potential PET-OMat, first guess at the structure, which DFT may not use (18 atoms): 9 s on 4 vCPUs (AMD EPYC).", "r²SCAN single point, 5 runs (18 atoms): from 49 s (48 k-points, light settings) to 2.0 min (4×4×4 k-mesh, spin-polarised, light settings) on 4 vCPUs (Intel Xeon), summing to 7.3 min.", "r²SCAN single point, 21 runs (spin-polarised): from 22 s (18 atoms, 48 k-points, light settings) to 11 min (36 atoms, 32 k-points, light settings) on 16 vCPUs, summing to 54 min.", "r²SCAN relaxation, 2 runs (spin-polarised): 83 s (18 atoms, 72 k-points, 9 steps) and 5.7 min (36 atoms, 15 k-points, 15 steps) on 16 vCPUs (Intel Xeon).", "r²SCAN single point with band energies, 3 runs (18 atoms, spin-polarised): from 46 s (16 k-points, bands at 14 k-points) to 94 s (120 k-points, bands at 68 k-points) on 16 vCPUs (Intel Xeon), summing to 3.6 min.", "r²SCAN+SOC single point with band energies, 2 runs (18 atoms, 16 k-points): 1.9 min (bands at 14 k-points) and 13 min (with a search for the band edges over many further k-points) on 16 vCPUs (Intel Xeon).", "Together these used 22 vCPU-hours."]}}